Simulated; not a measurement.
{"material": "amorphous Co₅₆P₂₁Zr₁₂B₁₁", "nominal_atomic_percent": {"B": 11.0, "Co": 56.0, "P": 21.0, "Zr": 12.0}, "how_its_cells_were_made": "The learned potential PET-OMat-S 1.0 cooled 4 melts of about 100 atoms (starting temperature 3000 to 3600 K) at 82 to 98 K/ps, with its pressure corrected to DFT's, to 45% of their starting temperature, and then to 300 K in a few ps. VASP, in r²SCAN at one k-point, with collinear spin from a ferromagnetic start, then relaxed each glass's atoms and volume at 0 K. So fast a quench leaves more disorder than a real glass has, and the composition may really crystallise or unmix.", "cell": "Number 2 of 4. One cell's values scatter about the glass's.", "atoms_in_the_cell": {"B": 11, "Co": 56, "P": 21, "Zr": 12}, "structure": {"method": "A learned potential's quench, relaxed in r²SCAN by VASP.", "cubic_cell_side_angstrom": 10.547, "positions_angstrom": {"B": [[0.61, 2.22, 9.92], [6.87, 7.06, 1.6], [2.48, 7.19, 6.71], [5.2, 6.51, 1.05], [8.2, 6.14, 9.73], [4.74, 6.91, 5.18], [9.04, 9.7, 9.23], [10.04, 0.71, 9.62], [4.84, 6.22, 9.74], [2.29, 5.19, 1.3], [2.25, 6.99, 2.28]], "Co": [[8.35, 1.51, 4.35], [6.07, 1.38, 10.28], [8.66, 9.02, 6.84], [0.74, 6.59, 0.9], [2.05, 8.78, 7.98], [5.43, 6.26, 7.12], [4.27, 4.71, 0.58], [6.49, 7.21, 10.18], [6.28, 2.65, 8.18], [2.46, 9.0, 1.44], [5.01, 5.03, 4.91], [0.99, 6.45, 7.72], [6.14, 1.84, 5.72], [2.77, 6.61, 4.81], [3.7, 5.72, 2.73], [9.18, 6.97, 4.82], [4.45, 4.5, 8.58], [8.09, 5.73, 2.85], [10.28, 1.46, 0.95], [10.25, 3.06, 4.52], [10.53, 0.84, 3.49], [8.38, 0.81, 8.21], [2.24, 0.3, 6.04], [7.11, 9.3, 9.09], [10.04, 0.55, 6.0], [3.28, 6.9, 0.55], [1.69, 0.21, 10.09], [4.16, 0.06, 0.96], [0.61, 3.85, 0.68], [9.79, 7.78, 9.14], [7.78, 5.45, 6.35], [2.2, 5.08, 9.86], [0.09, 9.91, 8.13], [7.66, 7.17, 8.04], [9.35, 5.23, 8.35], [0.62, 3.8, 8.52], [6.88, 5.05, 8.71], [5.97, 9.79, 5.46], [8.48, 9.54, 4.41], [1.47, 4.32, 5.89], [3.33, 6.71, 8.49], [5.3, 8.44, 1.62], [6.75, 7.45, 5.45], [4.05, 8.32, 6.46], [0.86, 1.52, 8.07], [7.1, 5.05, 0.71], [8.7, 7.13, 0.8], [5.71, 6.7, 3.25], [5.83, 3.0, 1.57], [0.83, 7.87, 3.19], [7.74, 9.14, 1.95], [8.26, 0.34, 0.14], [7.1, 3.67, 4.55], [2.01, 0.9, 1.82], [4.57, 2.74, 3.9], [2.65, 3.5, 2.31]], "P": [[5.88, 3.59, 10.06], [8.76, 0.43, 2.38], [4.01, 1.9, 2.01], [0.98, 2.2, 6.0], [3.0, 4.29, 4.38], [1.55, 7.49, 9.66], [9.56, 6.88, 6.94], [4.31, 0.73, 5.07], [9.46, 5.17, 1.0], [2.47, 4.81, 7.71], [1.44, 9.91, 3.38], [0.72, 2.65, 2.58], [6.45, 8.68, 3.62], [2.82, 0.32, 8.17], [7.77, 0.44, 6.12], [6.06, 8.48, 7.34], [6.26, 9.89, 0.41], [9.25, 7.78, 2.86], [6.06, 4.59, 2.92], [6.05, 4.03, 6.57], [8.98, 4.78, 4.66]], "Zr": [[10.39, 9.28, 0.92], [3.73, 8.87, 3.82], [3.58, 2.74, 6.55], [8.64, 2.98, 9.8], [5.44, 0.41, 7.78], [0.7, 8.55, 5.65], [8.79, 3.0, 6.74], [0.63, 5.26, 3.3], [3.28, 2.38, 9.95], [4.17, 8.84, 9.58], [6.19, 0.7, 3.0], [8.54, 3.1, 2.33]]}}, "density": {"method": "The volume that VASP's r²SCAN gave after the learned potential's quench.", "known_error": "Against 31 measured amorphous metals it was 3% high on average, and its root-mean-square error in a change was 9%.", "g_per_cm3": 7.31}}